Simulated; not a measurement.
{"formula": "Na3As", "space_group": "P6_3/mmc", "property": "point defect", "of": {"defect": "Mg on Na's site", "site": ["Na", "2b", 0, 0, 0.25]}, "method": {"name": "r²SCAN supercell at one k-point, searched from several starting structures in PBEsol, corrected for its size, and set against HSE06's band edges", "program": "VASP 6.6.1, with our DFT code for the band edges and the permittivity, and pydefect 0.10.1 for the correction"}, "notes": ["Charges from +1 to −1 were calculated, in a supercell of 48 atoms whose images lie 10.1 Å apart. There, at one mean-value k-point, away from Γ, VASP relaxed twelve defect structures with PBEsol, and then, with r²SCAN, the best at each charge that the defect held. A relaxation stops, often at its first step in the second functional, once it is predicted to gain under 4 meV more in the first or 8 meV in the second, and that gain is counted. One that runs out of steps may have up to 50 meV left. The size correction (after Kumagai and Oba) uses a static permittivity of 12.2 to 13.4 by axis. Of two sites it is on the one that is lowest at a charge of +1, by 0.27 eV in PBEsol. Its other charges were started only there, and on another site its levels may differ.", "Aligned by the mean electrostatic potential, HSE06's valence-band top lies 0.23 eV below r²SCAN's, and its conduction-band bottom 0.18 eV below r²SCAN's, whose gap is 0.69 eV with the supercell's settings. Unless it is said below, a deep level stays put while those edges move, so its depth changes by that edge's shift.", "Only the nearest neighbours are listed, so longer bonds may be left out."], "caution": "Some of these results are doubtful; see the notes after them.", "values": {"host_band_gap_eV": 0.74, "stable_charges": [1, 0], "transition_levels": [{"charges": "+1/0", "above_valence_band_eV": 0.73, "below_conduction_band_eV": 0.01, "kind": "shallow donor"}], "formation_energy_with_fermi_level_at_valence_band_top_eV": {"+1": -0.8, "0": -0.07}, "formation_energy_with_fermi_level_in_mid_gap_eV": -0.43, "growth_for_these_energies": {"favours_the_defect": "most", "chemical_potentials_from_elements_at_0_K_eV": {"Mg": -0.17, "Na": 0.0}, "in_equilibrium_with": ["elemental Na", "solid NaMgAs from the Materials Project"]}}, "structure": {"cell": {"a": 5.04, "c": 8.976}, "sites": [["Na", "2b", 0, 0, 0.25], ["Na", "4f", "1/3", "2/3", 0.5808], ["As", "2c", "1/3", "2/3", 0.25]], "relaxed_in": "r²SCAN", "starting_structure": "a calculated one from the Materials Project"}, "ground_state": {"method": "r²SCAN", "program": "our DFT code", "energy_above_hull_meV_per_atom": 0, "magnetic_order": "none"}, "notes_on_the_results": {"notes": ["The level (+1/0) is shallow: no deeper state of its electron was found by a search that began in PBEsol, and a hydrogen-like model with a calculated band mass of 0.12 free-electron masses binds it by under 0.01 eV.", "At a charge of +1, it has 3 As at 2.67 Å and 6 Na at 3.30 to 3.33 Å, where Na had 3 As at 2.91 Å and 6 Na at 3.28 Å.", "With the Fermi level at the valence-band top, the formation energy is 2.70 eV at a charge of −1. By these runs that charge is never stable, and in a larger cell the defect may not keep it.", "When neutral it costs about nothing, so it mixes freely with the host.", "The remaining notes are on the crystal's structure and ground state.", "At its size, the gap in r²SCAN is typically 20 to 40% too narrow, by our tests, and can be under half the real one."], "on_the_method": {"known_error": "Twenty donors' levels were 0.15 eV from measured ones on average, but the seven deeper than 0.1 eV were 0.4 off and the worst 1.4; formation energies were 0.5 eV off for Schottky and Frenkel pairs, nearly all in halides, and a like calculation of neutral oxygen vacancies was 0.8 eV off."}}, "run_times": {"this_property": ["Our DFT code, r²SCAN single point (8 atoms, 75 k-points): 5 s on 4 vCPUs (Intel Xeon).", "Our DFT code, HSE06 single point with band energies (8 atoms, 81 k-points, bands at 1 k-point): 29 s on 16 vCPUs (Intel Xeon).", "Our DFT code, r²SCAN single point with band energies (8 atoms, 144 k-points, bands at 4 k-points): 8 s on 4 vCPUs (Intel Xeon).", "Our DFT code, r²SCAN DFPT Γ-point phonons, permittivity and Born charges with their ground state (8 atoms, 320 k-points, further k-points of its own for the field's response): 54 s on 16 vCPUs (Intel Xeon).", "pydefect, finite-size charge corrections, 12 runs: 1 to 2 s each on 4 vCPUs, summing to 23 s.", "Its runs, timed or not, include those on the perfect crystal, and any on an element, but not those behind its hull of competing phases."]}}